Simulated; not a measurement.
{"formula": "TmOI", "space_group": "P4/nmm", "property": "point defect", "of": {"defect": "Se on I's site"}, "method": {"name": "HSE06 supercell at one k-point, with the atoms held where r²SCAN+rVV10 left them after a search in PBEsol, and corrected for its size", "program": "VASP 6.6.1, with our DFT code for the band gap and the permittivities, and pydefect 0.10.1 for the correction"}, "notes": ["Charges from +1 to −1 were calculated, in a supercell of 48 atoms whose images lie 10.9 Å apart. There, at one mean-value k-point, away from Γ, VASP relaxed twelve defect structures with PBEsol, and then, with r²SCAN+rVV10, the best at each charge that the defect held. A relaxation stops, often at its first step in the second functional, once it is predicted to gain under 4 meV more in the first or 8 meV in the second, and that gain is counted. One that runs out of steps may have up to 50 meV left. The size correction (after Kumagai and Oba) uses a static permittivity of 5.8 to 15.6 by axis.", "Only the nearest neighbours are listed, so longer bonds may be left out.", "The remaining notes are on the crystal's structure and ground state.", "Tm is calculated as trivalent, with its 4f electrons held in the core, so their moment and levels are left out. Its PAW file is pslibrary's, regenerated with an added f projector that was set by agreement with VASP.", "Tm's empty 4f level may really lie below the conduction band, and narrow the gap.", "The gap in r²SCAN+rVV10 is usually too narrow, unless a real 4f level lies inside it.", "With spin–orbit coupling a gap in r²SCAN+rVV10 is usually too narrow, so it needn't be nearer the real one than the gap without.", "The ground state's values with spin–orbit coupling are our DFT code's without it, plus the changes that VASP finds in r²SCAN, since our DFT code can't add it with our PAW files that hold 4f electrons in the core."], "caution": "Some of these results are doubtful; see the notes after them.", "structure": {"origin_choice": 2, "cell": {"a": 3.85, "c": 9.156}, "sites": [["Tm", "2c", 0.25, 0.25, 0.1155], ["O", "2a", 0.75, 0.25, 0], ["I", "2c", 0.25, 0.25, 0.6786]], "relaxed_in": "r²SCAN+rVV10", "starting_structure": "a measured one from the Crystallography Open Database"}, "values": {"host_band_gap_eV": 4.27, "stable_charges": [1, 0, -1], "transition_levels": [{"charges": "+1/0", "above_valence_band_eV": 0.89, "below_conduction_band_eV": 3.38}, {"charges": "0/-1", "above_valence_band_eV": 0.93, "below_conduction_band_eV": 3.34}]}, "ground_state": {"method": "r²SCAN+rVV10", "program": "our DFT code", "energy_above_hull_meV_per_atom": 0, "magnetic_order_without_4f_moments": "none"}, "notes_on_the_results": {"notes": ["VASP then ran HSE06 on three of the defect's structures and on the perfect cell, with the atoms held. Those are the states that were stable in r²SCAN or might become so, and the hybrid hasn't tested any other charge. The valence-band top is the perfect cell's highest level, moved by r²SCAN's step from its k-point to the true top, and the gap of 4.3 eV is HSE06's by our DFT code. These values leave out spin–orbit coupling, which narrows the ground state's gap by 0.22 eV. The 4f electrons of Tm are held in the core, so any band edge, level or trapping that they would bring is left out.", "As the Fermi level rises through the gap, the defect's charge goes from +1 to 0, then −1. (+1/0) lies 0.89 eV above the valence-band top and 3.38 eV below the conduction-band bottom. (0/−1) lies 0.93 eV above the valence-band top and 3.34 eV below the conduction-band bottom.", "Counting from the valence-band top, the study from r²SCAN+rVV10's energies, in the same gap, has (+1/0) at 0.70 eV; (0/−1) at 0.95 eV.", "At a charge of −1, it has 5 Tm at 3.00 to 3.65 Å, 4 O at 3.28 Å and 4 I at 3.85 Å, where I had 5 Tm at 3.31 to 4.00 Å, 4 O at 3.52 Å and 4 I at 3.85 Å, and lies 0.4 Å off the site. At a charge of 0, with one unpaired electron and 63% of the atoms' spin on one Se, it has 5 Tm at 3.19 to 3.90 Å, 4 O at 3.41 to 3.45 Å and 4 I at 3.59 to 3.82 Å, where I had 5 Tm at 3.31 to 4.00 Å, 4 O at 3.52 Å and 4 I at 3.85 Å. At a charge of +1, it has 4 I at 2.89 to 3.80 Å, 5 Tm at 3.27 to 4.13 Å and 4 O at 3.51 to 3.64 Å, where I had 5 Tm at 3.31 to 4.00 Å, 4 O at 3.52 Å and 4 I at 3.85 Å, and 2 I atoms have moved 0.9 to 1.1 Å towards the defect's site.", "The charge 0 is stable by only 0.02 eV, which is within this method's error, so it may not be stable at all. HSE06 often makes so wide a gap too narrow, by a few tenths of an eV or, in the widest, by over 2 eV, so levels may lie further from one edge or both than is given, and one just inside the true gap may be missed.", "The remaining notes are on the crystal's structure and ground state.", "Learned potentials relaxed some other structures of this formula and put them higher, and DFT didn't calculate them, so one may still be lower.", "The ground state's band edges weren't searched for again with spin–orbit coupling, so its gap with that may be too wide."], "on_the_method": {"known_error": "Only two deep acceptors' levels were checked, which were 0.06 and 0.13 eV deeper than measured."}}, "run_times": {"this_property": ["Our DFT code, r²SCAN single point, 2 runs (6 atoms): 8 s (294 k-points) and 10 s (72 k-points) on 4 vCPUs (Intel Xeon).", "Our DFT code, r²SCAN single point with band energies, 3 runs (6 atoms): from 6 s (72 k-points, bands at 13 k-points) to 8 s (72 k-points, bands at 65 k-points) on 4 vCPUs (Intel Xeon), summing to 20 s.", "Our DFT code, HSE06 single point with band energies (6 atoms, 36 k-points, bands at 1 k-point): 10 s on 16 vCPUs (AMD EPYC).", "Our DFT code, r²SCAN DFPT Γ-point phonons, permittivity and Born charges with their ground state (6 atoms, 72 k-points, 480-point k-mesh for the field's response in a reduced basis, 1,536-point k-mesh for the sum of the electric susceptibility): 11 min on 4 vCPUs (Intel Xeon).", "pydefect, finite-size charge corrections, 13 runs: 1 to 4 s each on 4 vCPUs, summing to 29 s.", "Its runs, timed or not, include those on the perfect crystal, and the semilocal search for the defect's structures."]}}